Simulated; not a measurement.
{"formula": "YPd8Pt4", "space_group": "I4/mmm", "property": "plasma frequency and Fermi velocity", "method": {"name": "r²SCAN", "program": "The DFT code and BoltzTraP2 26.3.1", "known_error": "In our tests on 28 metals, its plasma frequencies missed the measured ones by 13% in the median and were mostly too high, most of all in the magnets Fe and FeSn, at 1.7 and 2.6 times the measured."}, "notes": ["BoltzTraP2 interpolated the bands from 4284 irreducible k-points. The sums over the Fermi surface are at 300 K, without spin–orbit coupling. The plasma frequency is Drude's, unscreened. All electrons are taken to have one mean free path λ, which isn't calculated. Correlations that make electrons heavier are left out."], "structure": {"cell": {"a": 9.025, "c": 5.265}, "sites": [["Y", "2a", 0, 0, 0], ["Pd", "8i", 0.3454, 0, 0], ["Pd", "8j", 0.2832, 0.5, 0], ["Pt", "8f", 0.25, 0.25, 0.25]], "relaxed_in": "r²SCAN", "starting_structure": "a calculated one from the Alexandria database"}, "values": {"plasma_frequency_eV": 3.99, "rms_fermi_velocity_1e5_m_per_s": 3.13, "resistivity_times_mean_free_path_1e-16_ohm_m2": 11.2, "lowest_plasma_frequency_eV": 3.48, "highest_plasma_frequency_eV": 4.85, "resistivity_times_mean_free_path_along_best_axis_1e-16_ohm_m2": 7.69, "resistivity_times_mean_free_path_along_worst_axis_1e-16_ohm_m2": 14.4}, "ground_state": {"method": "r²SCAN", "program": "dft", "energy_above_hull_meV_per_atom": 55, "magnetic_order": "none"}, "notes_on_the_results": {"notes": ["The plasma frequency is 3.48 eV in the ab plane and 4.85 along c, with a root mean square of 3.99. On their own k-mesh, these sums have 1.02 states per eV and atom at the Fermi level.", "The resistivity times λ is 14.4 × 10⁻¹⁶ Ω m² in the ab plane and 7.69 along c, with a harmonic mean of 11.2."]}, "run_times": {"this_property": ["r²SCAN single point with band energies (13 atoms, 256 k-points, bands at 46 k-points): 35 s on 4 vCPUs (AMD EPYC).", "r²SCAN single point with band energies, 17 runs (13 atoms, 256 k-points): from 15 s (bands at 120 k-points) to 55 s (bands at 714 k-points) on 16 vCPUs (Intel Xeon), summing to 9.3 min.", "BoltzTraP2, band interpolation and Boltzmann transport, 5 runs (13 atoms, 10 bands): from 4 s (46 irreducible k-points) to 25 s (1,570 irreducible k-points) on 4 vCPUs (Intel Xeon), summing to 46 s.", "BoltzTraP2, band interpolation and Boltzmann transport (13 atoms, 10 bands, 4,284 irreducible k-points): 87 s on 32 vCPUs (Intel Xeon).", "Together these used 3.4 vCPU-hours."]}}